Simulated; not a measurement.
{"formula": "ZnCo2S4", "space_group": "Fd-3m", "property": "band gap under pressure", "method": {"name": "r²SCAN, from cells of slightly less and more volume with the shape and atoms relaxed, at 0 K", "program": "dft", "known_error": "In our tests of r²SCAN on nine mostly stiff crystals without moments, the gap's dE/d ln V was on average 1.0 eV from the measured one and its dE/dP 7 meV per GPa, though a soft crystal's error per GPa can be many times that."}, "caution": "Some of these results are doubtful; see the notes after them.", "structure": {"origin_choice": 2, "cell": {"a": 9.582}, "sites": [["Zn", "8a", 0.125, 0.125, 0.125], ["Co", "16d", 0.5, 0.5, 0.5], ["S", "32e", 0.2647, 0.2647, 0.2647]], "relaxed_in": "r²SCAN", "starting_structure": "a calculated one from the Materials Project"}, "values": {"gap_slope_with_pressure_meV_per_GPa": -9.0, "gap_slope_with_log_volume_eV": 1.05, "least_direct_gap_slope_with_log_volume_eV": null, "hydrostatic_bulk_modulus_GPa": 117}, "ground_state": {"method": "r²SCAN", "program": "dft", "energy_above_hull_meV_per_atom": 5, "band_gap_eV": 0.99, "magnetic_order": "none"}, "notes_on_the_results": {"notes": ["With 2% less and more volume (steps of 0.02 in ln V), and the shape and atoms relaxed, the pressure changes by +2.44 and −2.23 GPa, which is a bulk modulus of 117 GPa.", "The r²SCAN gap changes by −23 meV when squeezed and by +19 meV when stretched, so dE/d ln V is 1.05 eV and dE/dP is −9.0 meV per GPa.", "The least direct gap changes by −15 meV when squeezed and by +4 meV when stretched. Those make no single slope. The squeezed side alone gives a dE/d ln V of 0.73 eV and the stretched side 0.18, and neither counts as a result.", "The remaining notes are on the crystal's structure and ground state.", "At its size, the gap in r²SCAN is typically 20 to 40% too narrow, by our tests, and can be under half the real one."]}, "run_times": {"this_property": ["r²SCAN relaxation in a fixed cell, 3 runs (14 atoms, 6×6×6 k-mesh): from 6 s (1 step) to 8 s (3 steps) on 16 vCPUs (AMD EPYC), summing to 21 s.", "r²SCAN single point with band energies, 3 runs (14 atoms, bands at 26 k-points): from 10 s to 13 s (both of those: 4×4×4 k-mesh) on 4 vCPUs (AMD EPYC), summing to 35 s.", "Together these used 7.9 vCPU-minutes."]}}